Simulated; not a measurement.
{"series": "GaN with 8 X on cation sites and 8 Zr on cation sites, in a cell of 48 formula units, stress-free", "what_changes": "the element X", "about": "These values are gathered from the members' own records, and the series may have further members that aren't given here. A pair of members is compared in the methods that have both. The methods disagree on it if two put it in opposite orders, each by more than any stated margin, and it's otherwise too close to tell if one is within that margin. Signs are counted likewise. A percentage is null where the mean size is within the margin. Agreement between methods doesn't show that they're right.", "quantities": [{"quantity": "the rock salt phase's energy over the wurtzite phase's, in meV per formula unit", "methods_and_checks": ["DFT, from structures that the learned potential PET-MAD proposed. Each semilocal functional has its own relaxations, and any other method is a single point on those of r²SCAN+rVV10. Rock salt's cations are always quasi-random. The nearest checks against measurements follow, for r²SCAN+rVV10. The dopant's share past which rock salt is lower than wurtzite, against where it first appears in films: 33% off on 4 values (mark 25%). This missed our marks. It's 49% against 35 to 40% in AlScN, 37% against 58% in ZnMgO, and 19% against 30% in AlCrN."], "members": [{"member": "Mg", "r²SCAN+rVV10": 403.2, "r²SCAN": 456.8, "PBEsol": 372.9, "LDA": 370.2, "HSE06": 455.5}, {"member": "Ca", "note": "Its own record lists a doubt. In r²SCAN, the rock salt phase distorted past our own limit of 0.40 Å rms.", "r²SCAN+rVV10": 367.3, "PBEsol": 342.4, "LDA": 342.0, "HSE06": 417.2}, {"member": "Zn", "r²SCAN+rVV10": 523.9, "r²SCAN": 578.6, "PBEsol": 498.0, "LDA": 504.5, "HSE06": 577.5}, {"member": "Be", "note": "Its own record lists a doubt. In r²SCAN, the rock salt phase distorted past our own limit of 0.40 Å rms.", "r²SCAN+rVV10": 553.0, "PBEsol": 519.8, "LDA": 526.3, "HSE06": 584.4}, {"member": "Sr", "note": "No value, as the wurtzite phase had 1 of its 24 columns turn over."}], "agreement": {"margin": 2.0, "all methods": {"on_each_member's_sign": {"agree": 4, "disagree": 0}, "on_each_pair's_order": {"agree": 6, "disagree": 0}}, "PBEsol against r²SCAN+rVV10": {"on_each_member's_sign": {"agree": 4, "disagree": 0}, "on_each_pair's_order": {"agree": 6, "disagree": 0}, "mean_difference": -28.6, "mean_absolute_difference_as_percent_of_the_mean_size": 6.2, "mean_absolute_difference_in_changes_between_members_as_percent_of_their_mean_size": 4.3}, "LDA against r²SCAN+rVV10": {"on_each_member's_sign": {"agree": 4, "disagree": 0}, "on_each_pair's_order": {"agree": 6, "disagree": 0}, "mean_difference": -26.1, "mean_absolute_difference_as_percent_of_the_mean_size": 5.7, "mean_absolute_difference_in_changes_between_members_as_percent_of_their_mean_size": 6.2}, "HSE06 against r²SCAN+rVV10": {"on_each_member's_sign": {"agree": 4, "disagree": 0}, "on_each_pair's_order": {"agree": 6, "disagree": 0}, "mean_difference": 46.8, "mean_absolute_difference_as_percent_of_the_mean_size": 10.1, "mean_absolute_difference_in_changes_between_members_as_percent_of_their_mean_size": 10.2}, "r²SCAN against r²SCAN+rVV10": {"on_each_member's_sign": {"agree": 2, "disagree": 0}, "on_each_pair's_order": {"agree": 1, "disagree": 0}, "mean_difference": 54.2, "mean_absolute_difference_as_percent_of_the_mean_size": 11.7, "mean_absolute_difference_in_changes_between_members_as_percent_of_their_mean_size": 0.9}}}, {"quantity": "the wurtzite phase's gap, in eV", "methods_and_checks": ["DFT, from structures that the learned potential PET-MAD proposed. Each semilocal functional has its own relaxations, and any other method is a single point on those of r²SCAN+rVV10. The gap counts a defect's level. The nearest checks against measurements follow. The HSE06 gap, against AlScN, AlBN, AlYN and ZnMgO films: 12% off on 13 values (mark 10%); the changes are 39% off; 7 of 8 go the right way. This missed our marks."], "members": [{"member": "Mg", "r²SCAN+rVV10": 2.15, "r²SCAN": 2.15, "PBEsol": 1.69, "LDA": 1.84, "HSE06": 2.94}, {"member": "Ca", "r²SCAN+rVV10": 1.7, "r²SCAN": 1.71, "PBEsol": 1.32, "LDA": 1.46, "HSE06": 2.49}, {"member": "Zn", "r²SCAN+rVV10": 1.74, "r²SCAN": 1.76, "PBEsol": 1.34, "LDA": 1.49, "HSE06": 2.59}, {"member": "Be", "r²SCAN+rVV10": 2.49, "r²SCAN": 2.51, "PBEsol": 2.05, "LDA": 2.15, "HSE06": 3.26}, {"member": "Sr", "note": "No value, as the wurtzite phase had 1 of its 24 columns turn over."}], "agreement": {"margin": 0.03, "all methods": {"on_each_member's_sign": {"agree": 4, "disagree": 0}, "on_each_pair's_order": {"agree": 5, "disagree": 0, "too_close_to_tell": 1}}, "r²SCAN against r²SCAN+rVV10": {"on_each_member's_sign": {"agree": 4, "disagree": 0}, "on_each_pair's_order": {"agree": 6, "disagree": 0}, "mean_difference": 0.0125, "mean_absolute_difference_as_percent_of_the_mean_size": 0.6, "mean_absolute_difference_in_changes_between_members_as_percent_of_their_mean_size": 2.5}, "PBEsol against r²SCAN+rVV10": {"on_each_member's_sign": {"agree": 4, "disagree": 0}, "on_each_pair's_order": {"agree": 5, "disagree": 0, "too_close_to_tell": 1}, "mean_difference": -0.42, "mean_absolute_difference_as_percent_of_the_mean_size": 20.8, "mean_absolute_difference_in_changes_between_members_as_percent_of_their_mean_size": 10.1}, "LDA against r²SCAN+rVV10": {"on_each_member's_sign": {"agree": 4, "disagree": 0}, "on_each_pair's_order": {"agree": 5, "disagree": 0, "too_close_to_tell": 1}, "mean_difference": -0.285, "mean_absolute_difference_as_percent_of_the_mean_size": 14.1, "mean_absolute_difference_in_changes_between_members_as_percent_of_their_mean_size": 12.9}, "HSE06 against r²SCAN+rVV10": {"on_each_member's_sign": {"agree": 4, "disagree": 0}, "on_each_pair's_order": {"agree": 6, "disagree": 0}, "mean_difference": 0.8, "mean_absolute_difference_as_percent_of_the_mean_size": 39.6, "mean_absolute_difference_in_changes_between_members_as_percent_of_their_mean_size": 8.6}}}, {"quantity": "the barrier to uniform reversal by the layered hexagonal structure, in meV per formula unit", "methods_and_checks": ["DFT, from structures that the learned potential PET-MAD proposed. Each semilocal functional has its own relaxations, and any other method is a single point on those of r²SCAN+rVV10. A barrier is its top over the starting state, so it leaves out the larger climb from any lower structure on the way. Barriers have no measured values. The nearest checks against measurements follow, for r²SCAN+rVV10. The steepest slope of a uniform reversal's energy against its polarisation, in stress-free cells, against alloy films' coercive fields: 4.0 times as large on 9 values (mark 50%). This missed our marks. In clamped AlScN it's 6 times. Films switch by nuclei and moving walls. That slope's relative changes, against those of coercive fields: the changes are 39% off; 12 of 14 go the right way. This met our marks."], "members": [{"member": "Mg", "r²SCAN+rVV10": 229.6, "r²SCAN": 239.4, "PBEsol": 211.2, "LDA": 215.2, "HSE06": 233.6}, {"member": "Ca", "r²SCAN+rVV10": 235.6, "r²SCAN": 245.9, "PBEsol": 213.1, "LDA": 213.8, "HSE06": 244.5}, {"member": "Zn", "r²SCAN+rVV10": 279.0, "r²SCAN": 286.5, "PBEsol": 260.3, "LDA": 269.6, "HSE06": 279.1}, {"member": "Be", "r²SCAN+rVV10": 291.8, "r²SCAN": 294.0, "PBEsol": 273.7, "LDA": 284.6, "HSE06": 287.8}, {"member": "Sr", "note": "No value, as the wurtzite phase had 1 of its 24 columns turn over."}], "agreement": {"margin": 2.0, "all methods": {"on_each_member's_sign": {"agree": 4, "disagree": 0}, "on_each_pair's_order": {"agree": 5, "disagree": 0, "too_close_to_tell": 1}}, "r²SCAN against r²SCAN+rVV10": {"on_each_member's_sign": {"agree": 4, "disagree": 0}, "on_each_pair's_order": {"agree": 6, "disagree": 0}, "mean_difference": 7.45, "mean_absolute_difference_as_percent_of_the_mean_size": 2.9, "mean_absolute_difference_in_changes_between_members_as_percent_of_their_mean_size": 11.6}, "PBEsol against r²SCAN+rVV10": {"on_each_member's_sign": {"agree": 4, "disagree": 0}, "on_each_pair's_order": {"agree": 5, "disagree": 0, "too_close_to_tell": 1}, "mean_difference": -19.4, "mean_absolute_difference_as_percent_of_the_mean_size": 7.5, "mean_absolute_difference_in_changes_between_members_as_percent_of_their_mean_size": 5.9}, "LDA against r²SCAN+rVV10": {"on_each_member's_sign": {"agree": 4, "disagree": 0}, "on_each_pair's_order": {"agree": 5, "disagree": 0, "too_close_to_tell": 1}, "mean_difference": -13.2, "mean_absolute_difference_as_percent_of_the_mean_size": 5.1, "mean_absolute_difference_in_changes_between_members_as_percent_of_their_mean_size": 21.2}, "HSE06 against r²SCAN+rVV10": {"on_each_member's_sign": {"agree": 4, "disagree": 0}, "on_each_pair's_order": {"agree": 6, "disagree": 0}, "mean_difference": 2.25, "mean_absolute_difference_as_percent_of_the_mean_size": 1.6, "mean_absolute_difference_in_changes_between_members_as_percent_of_their_mean_size": 18.5}}}, {"quantity": "the barrier on the lowest free path found, in meV per formula unit", "methods_and_checks": ["DFT, from structures that the learned potential PET-MAD proposed. Each semilocal functional has its own relaxations, and any other method is a single point on those of r²SCAN+rVV10. A barrier is its top over the starting state, so it leaves out the larger climb from any lower structure on the way. On a free path the rows of atoms needn't reverse in step, so its barrier depends on the cell's size. The main method is r²SCAN+rVV10. The other methods have only the saddle that is highest in the main one. Barriers have no measured values. The nearest checks against measurements follow, for r²SCAN+rVV10. The steepest slope of a uniform reversal's energy against its polarisation, in stress-free cells, against alloy films' coercive fields: 4.0 times as large on 9 values (mark 50%). This missed our marks. In clamped AlScN it's 6 times. Films switch by nuclei and moving walls. That slope's relative changes, against those of coercive fields: the changes are 39% off; 12 of 14 go the right way. This met our marks."], "members": [{"member": "Mg", "r²SCAN+rVV10": 89.4, "r²SCAN": 85.3, "PBEsol": 84.2, "LDA": 89.1, "HSE06": 82.5}, {"member": "Ca", "r²SCAN+rVV10": 65.5, "r²SCAN": 61.0, "PBEsol": 62.9, "LDA": 67.6, "HSE06": 58.9}, {"member": "Zn", "r²SCAN+rVV10": 86.9, "r²SCAN": 81.3, "PBEsol": 81.1, "LDA": 87.3, "HSE06": 77.1}, {"member": "Be", "r²SCAN+rVV10": 76.1, "r²SCAN": 72.3, "PBEsol": 71.6, "LDA": 75.5, "HSE06": 68.7}, {"member": "Sr", "note": "No value, as the wurtzite phase had 1 of its 24 columns turn over."}], "agreement": {"margin": 2.0, "all methods": {"on_each_member's_sign": {"agree": 4, "disagree": 0}, "on_each_pair's_order": {"agree": 5, "disagree": 0, "too_close_to_tell": 1}}, "r²SCAN against r²SCAN+rVV10": {"on_each_member's_sign": {"agree": 4, "disagree": 0}, "on_each_pair's_order": {"agree": 6, "disagree": 0}, "mean_difference": -4.5, "mean_absolute_difference_as_percent_of_the_mean_size": 5.7, "mean_absolute_difference_in_changes_between_members_as_percent_of_their_mean_size": 7.0}, "PBEsol against r²SCAN+rVV10": {"on_each_member's_sign": {"agree": 4, "disagree": 0}, "on_each_pair's_order": {"agree": 6, "disagree": 0}, "mean_difference": -4.53, "mean_absolute_difference_as_percent_of_the_mean_size": 5.7, "mean_absolute_difference_in_changes_between_members_as_percent_of_their_mean_size": 12.5}, "LDA against r²SCAN+rVV10": {"on_each_member's_sign": {"agree": 4, "disagree": 0}, "on_each_pair's_order": {"agree": 5, "disagree": 0, "too_close_to_tell": 1}, "mean_difference": 0.4, "mean_absolute_difference_as_percent_of_the_mean_size": 1.1, "mean_absolute_difference_in_changes_between_members_as_percent_of_their_mean_size": 10.7}, "HSE06 against r²SCAN+rVV10": {"on_each_member's_sign": {"agree": 4, "disagree": 0}, "on_each_pair's_order": {"agree": 6, "disagree": 0}, "mean_difference": -7.68, "mean_absolute_difference_as_percent_of_the_mean_size": 9.7, "mean_absolute_difference_in_changes_between_members_as_percent_of_their_mean_size": 12.2}}}, {"quantity": "the polarisation that reverses by the layered hexagonal structure, in μC/cm²", "methods_and_checks": ["DFT, from structures that the learned potential PET-MAD proposed. Each semilocal functional has its own relaxations, and any other method is a single point on those of r²SCAN+rVV10. The nearest checks against measurements follow, for r²SCAN+rVV10. The polarisation, against the remanent one of AlScN, AlBN, AlYN, AlGdN, GaScN and ZnMgO films: 7% off on 15 values (mark 10%); the changes are 37% off; 6 of 6 go the right way. This met our marks."], "members": [{"member": "Mg", "r²SCAN+rVV10": 118.8, "r²SCAN": 118.7, "PBEsol": 118.8, "LDA": 120.6}, {"member": "Ca", "r²SCAN+rVV10": 113.0, "r²SCAN": 112.9, "PBEsol": 113.2, "LDA": 114.7}, {"member": "Zn", "r²SCAN+rVV10": 121.3, "r²SCAN": 121.0, "PBEsol": 121.3, "LDA": 123.2}, {"member": "Be", "r²SCAN+rVV10": 123.4, "r²SCAN": 123.1, "PBEsol": 123.0, "LDA": 124.9}, {"member": "Sr", "note": "No value, as the wurtzite phase had 1 of its 24 columns turn over."}], "agreement": {"margin": 0.3, "all methods": {"on_each_member's_sign": {"agree": 4, "disagree": 0}, "on_each_pair's_order": {"agree": 6, "disagree": 0}}, "r²SCAN against r²SCAN+rVV10": {"on_each_member's_sign": {"agree": 4, "disagree": 0}, "on_each_pair's_order": {"agree": 6, "disagree": 0}, "mean_difference": -0.2, "mean_absolute_difference_as_percent_of_the_mean_size": 0.2, "mean_absolute_difference_in_changes_between_members_as_percent_of_their_mean_size": 2.4}, "PBEsol against r²SCAN+rVV10": {"on_each_member's_sign": {"agree": 4, "disagree": 0}, "on_each_pair's_order": {"agree": 6, "disagree": 0}, "mean_difference": -0.05, "mean_absolute_difference_as_percent_of_the_mean_size": 0.1, "mean_absolute_difference_in_changes_between_members_as_percent_of_their_mean_size": 5.3}, "LDA against r²SCAN+rVV10": {"on_each_member's_sign": {"agree": 4, "disagree": 0}, "on_each_pair's_order": {"agree": 6, "disagree": 0}, "mean_difference": 1.73, "mean_absolute_difference_as_percent_of_the_mean_size": 1.4, "mean_absolute_difference_in_changes_between_members_as_percent_of_their_mean_size": 3.9}}}]}